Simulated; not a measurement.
{"material": "amorphous SiO₂/largely crystalline HfO₂ with an oxide layer of 50% Cs and 50% Tl", "family": "dipole layers between amorphous silica and largely crystalline hafnia", "design": {"dopant": "Tl", "codopant": "Cs", "share": 50}, "added_cations_1e14_per_cm2": {"Cs": 3.63, "Tl": 3.63}, "method": "Learned potentials made this structure. NEP89 quenched the two films, and PET-MAD relaxed them, and then, with every mass set to 25 u, melted the middle of the stack at 5000 K, held it at 3200 K for 4.5 ps, cooled it to 1400 K in 9 ps and then to 100 K, and relaxed it. r²SCAN at 500 eV (PAW, Γ point, dipole correction) then relaxed it for up to 12 steps, towards 0.12 eV/Å. Atoms tagged 0 stayed where the potentials put them, and those tagged 2 moved as one body. The undoped stacks' and crystalline oxides' values were calculated beforehand in the DFT code, with the same PAW files. A threshold shift is the vacuum step of a blank, which is the same stack with a layer of HfO₂, less this stack's.", "check_against_measurements": "This method missed its check: for six elements, differences between mean shifts were 0.32 V off, where 0.25 was allowed and predicting no change gives 0.44. That supports a large change's direction, and not its size. The other quantities are unchecked. No measured shift was compared for Cs. No measured shift was compared for Tl.", "limits": "There is no silicon channel, gate metal or fixed charge, and the layer was put at the interface by hand. The potentials have no explicit long-range electrostatics. PET-MAD's energies favour large dipoles more than r²SCAN's do, so it probably exaggerates differences between layers. The slab's free faces can set its gap. The melt's height is fixed by an assumed volume for each oxide, which the added thickness mostly repeats.", "note": "This is one small glass. Its step scatters from glass to glass by 0.6 to 1.2 V, depending on the layer, so only the mean of many is a prediction. A state's shares are as the DFT code divides it among the atoms, and another division would give other shares.", "zero_of_the_shifts": "The blank only adds HfO₂ to HfO₂, which should shift nothing, yet its vacuum step lies 0.26 ± 0.05 V from that of the stack with no layer, for an unknown cause. So the zero of these shifts is unsure by about that much, and those from the blank were mostly more negative than the measured ones.", "threshold_shift_of_all_cells_V": {"mean": -1.722, "standard_error": 0.103, "cells": 122, "mean_from_the_stack_with_no_layer": -1.457}, "r2SCAN": {"vacuum_step_hafnia_less_silica_eV": -0.062, "slab_gap_eV": 3.095, "highest_filled_state_shares": {"O": 0.86, "Si": 0.0, "Hf": 0.04, "Tl": 0.08, "Cs": 0.01}, "lowest_empty_state_shares": {"O": 0.47, "Si": 0.35, "Hf": 0.01, "Tl": 0.16, "Cs": 0.02}, "threshold_shift_V": -1.937, "largest_force_left_eV_per_angstrom": 0.105, "dopants": {"Cs": {"effective_coordination_number": 4.73, "oxygen_bond_angstrom": 3.096, "share_of_its_oxygens_on_Si": 0.44, "share_of_its_oxygens_on_Hf": 0.56}, "Tl": {"effective_coordination_number": 2.35, "oxygen_bond_angstrom": 2.394, "share_of_its_oxygens_on_Si": 0.2, "share_of_its_oxygens_on_Hf": 0.8}}, "Si_O_Si_bridges": 47, "oxygens_on_one_Si": 2, "O_O_bonds": 0}, "HSE06_on_that_structure": {"vacuum_step_hafnia_less_silica_eV": -0.143, "slab_gap_eV": 3.842}, "structure_from_the_learned_potentials": {"cell_angstrom": [10.5, 10.5, 30.0], "elements": "O O O O Si O O Si O O O Si O O Si O O Si O O O O O O O O O O Si O Si O Si O O Si O Si O O O O Si O Si O O Si O O Si Si Si O O Si O O O O O Si Si O Si Si O Si Si Si O O O O O O O O O O O Hf Hf O Hf Hf O O O O O O O O O O O O O Hf O Hf O Hf O O O Hf O O O O Hf O O O O O Hf O Hf O Hf Hf Hf Hf Hf Hf Hf Hf O O O Hf Hf O O Hf O O O Hf O Hf O O O O Tl Tl Tl Tl Cs Cs Cs Cs", "tags": "101111010100111100110011010010011000100010010101010101110000000101001001112111112221212111222121222222121211122211112212112111112122122222221112111111111111", "positions_angstrom": [[1.541, 2.06, 9.972], [8.316, 8.392, 5.527], [3.159, 4.236, 11.338], [1.577, 0.001, 12.197], [2.031, 2.948, 11.285], [8.63, 4.41, 12.227], [6.318, 6.711, 5.349], [3.17, 0.513, 12.165], [1.421, 1.264, 5.603], [6.447, 0.61, 10.479], [6.534, 1.057, 6.028], [5.37, 5.598, 6.041], [4.945, 8.874, 10.304], [4.562, 5.058, 9.472], [8.534, 8.584, 11.56], [0.555, 3.414, 11.913], [9.181, 1.003, 5.669], [1.27, 0.757, 8.9], [7.934, 9.872, 12.325], [8.773, 1.768, 11.562], [0.269, 9.429, 5.804], [5.67, 9.144, 5.836], [7.919, 7.173, 12.205], [3.188, 7.361, 9.201], [2.613, 5.385, 7.644], [6.199, 5.086, 11.478], [7.86, 4.992, 8.205], [8.038, 2.604, 7.386], [4.565, 5.146, 11.061], [3.978, 0.631, 5.804], [2.709, 4.539, 6.26], [8.76, 5.99, 10.249], [3.708, 7.889, 10.64], [3.137, 3.019, 6.557], [5.168, 0.045, 8.101], [8.206, 8.943, 8.428], [0.961, 9.908, 9.726], [0.126, 0.5, 6.186], [1.202, 4.577, 5.667], [2.591, 0.856, 7.973], [2.829, 2.099, 12.409], [9.595, 8.329, 7.849], [6.825, 8.054, 6.11], [4.187, 6.646, 11.579], [2.78, 1.459, 6.472], [3.783, 0.531, 10.589], [8.992, 4.563, 5.865], [7.772, 5.656, 11.543], [10.44, 6.802, 5.875], [4.084, 10.422, 13.289], [10.389, 5.257, 6.348], [1.063, 9.338, 11.23], [3.793, 6.082, 8.484], [10.189, 8.593, 11.702], [9.507, 3.57, 9.837], [7.36, 0.873, 11.858], [3.939, 5.173, 5.372], [8.042, 10.459, 7.862], [7.034, 8.044, 7.739], [0.086, 0.824, 7.799], [4.993, 6.322, 7.441], [9.786, 8.22, 6.234], [7.77, 4.099, 6.855], [8.153, 8.79, 10.013], [9.235, 4.966, 9.074], [5.11, 10.447, 9.79], [6.305, 4.276, 6.197], [5.329, 0.082, 6.478], [9.472, 3.22, 11.409], [7.97, 1.132, 6.75], [10.423, 5.112, 7.982], [2.308, 8.294, 11.352], [1.95, 3.582, 20.868], [9.945, 3.623, 21.008], [5.801, 7.037, 24.597], [4.542, 8.661, 18.861], [4.561, 3.55, 21.013], [8.177, 6.891, 17.267], [7.812, 3.852, 17.596], [4.667, 0.027, 21.068], [8.564, 1.786, 22.835], [1.844, 8.782, 24.223], [4.43, 0.034, 23.124], [9.507, 1.804, 19.133], [9.678, 3.536, 23.124], [5.885, 5.119, 20.553], [5.842, 5.28, 22.641], [2.337, 5.184, 18.791], [8.558, 10.266, 17.187], [9.99, 7.007, 20.994], [8.243, 7.032, 24.649], [2.991, 0.033, 24.648], [3.315, 5.284, 22.836], [1.727, 2.315, 18.71], [0.55, 7.035, 24.595], [6.484, 4.938, 15.384], [5.801, 3.533, 24.599], [0.593, 8.782, 22.638], [2.992, 3.533, 24.651], [1.843, 5.283, 24.223], [8.242, 0.033, 24.648], [7.096, 8.782, 24.225], [2.039, 7.22, 20.28], [1.844, 1.781, 24.223], [10.107, 5.303, 18.965], [0.592, 5.284, 22.637], [10.181, 8.747, 18.891], [0.889, 8.87, 20.573], [5.032, 6.976, 20.917], [3.314, 1.785, 22.835], [8.566, 8.783, 22.834], [8.563, 5.284, 22.833], [8.91, 7.084, 19.16], [9.836, 10.459, 20.978], [5.019, 6.729, 16.918], [6.638, 1.598, 13.048], [8.242, 3.535, 24.651], [5.842, 1.775, 22.641], [3.599, 6.917, 18.408], [0.591, 1.774, 22.639], [3.244, 3.455, 19.306], [7.612, 8.479, 19.77], [7.094, 1.782, 24.225], [5.713, 8.913, 20.393], [6.683, 5.499, 17.203], [0.975, 5.397, 20.504], [0.726, 1.816, 20.405], [8.678, 3.681, 19.35], [4.429, 3.534, 23.127], [5.657, 1.726, 20.434], [2.992, 7.033, 24.649], [5.842, 8.781, 22.641], [2.249, 7.426, 17.162], [9.68, 0.034, 23.122], [7.094, 5.283, 24.226], [3.314, 8.783, 22.834], [0.551, 3.535, 24.593], [4.43, 7.035, 23.124], [5.802, 0.034, 24.597], [0.55, 0.034, 24.595], [1.805, 0.066, 20.291], [8.7, 10.366, 19.121], [4.572, 2.014, 18.84], [9.68, 7.034, 23.122], [4.957, 4.99, 18.777], [7.563, 5.643, 19.646], [6.855, 0.32, 19.726], [7.054, 3.266, 20.438], [4.819, 2.01, 14.392], [0.948, 5.453, 16.795], [4.427, 5.699, 14.843], [9.9, 8.681, 16.202], [2.77, 0.032, 17.409], [1.016, 6.205, 13.198], [6.153, 9.2, 15.809], [8.575, 2.583, 15.24]]}, "structure_after_r2SCAN": {"cell_angstrom": [10.5, 10.5, 30.0], "elements": "O O O O Si O O Si O O O Si O O Si O O Si O O O O O O O O O O Si O Si O Si O O Si O Si O O O O Si O Si O O Si O O Si Si Si O O Si O O O O O Si Si O Si Si O Si Si Si O O O O O O O O O O O Hf Hf O Hf Hf O O O O O O O O O O O O O Hf O Hf O Hf O O O Hf O O O O Hf O O O O O Hf O Hf O Hf Hf Hf Hf Hf Hf Hf Hf O O O Hf Hf O O Hf O O O Hf O Hf O O O O Tl Tl Tl Tl Cs Cs Cs Cs", "tags": "101111010100111100110011010010011000100010010101010101110000000101001001112111112221212111222121222222121211122211112212112111112122122222221112111111111111", "positions_angstrom": [[1.539, 2.044, 9.964], [8.316, 8.392, 5.527], [3.134, 4.215, 11.288], [1.563, 0.007, 12.175], [2.039, 2.913, 11.294], [8.642, 4.407, 12.199], [6.318, 6.711, 5.349], [3.18, 0.487, 12.153], [1.421, 1.264, 5.603], [6.466, 0.591, 10.437], [6.534, 1.057, 6.028], [5.37, 5.598, 6.041], [4.965, 8.862, 10.292], [4.553, 5.058, 9.47], [8.545, 8.569, 11.552], [0.555, 3.361, 11.909], [9.181, 1.003, 5.669], [1.27, 0.757, 8.9], [7.957, 9.868, 12.303], [8.771, 1.755, 11.53], [0.269, 9.429, 5.804], [5.67, 9.144, 5.836], [7.918, 7.166, 12.194], [3.206, 7.375, 9.183], [2.613, 5.385, 7.644], [6.212, 5.097, 11.44], [7.86, 4.992, 8.205], [8.038, 2.604, 7.386], [4.56, 5.126, 11.066], [3.978, 0.631, 5.804], [2.709, 4.539, 6.26], [8.777, 6.003, 10.236], [3.718, 7.89, 10.633], [3.137, 3.019, 6.557], [5.168, 0.045, 8.101], [8.206, 8.943, 8.428], [0.964, 9.9, 9.709], [0.126, 0.5, 6.186], [1.202, 4.577, 5.667], [2.591, 0.856, 7.973], [2.859, 2.073, 12.403], [9.595, 8.329, 7.849], [6.825, 8.054, 6.11], [4.174, 6.632, 11.557], [2.78, 1.459, 6.472], [3.781, 0.52, 10.562], [8.992, 4.563, 5.865], [7.786, 5.648, 11.532], [10.44, 6.802, 5.875], [4.07, 10.281, 13.217], [10.389, 5.257, 6.348], [1.066, 9.331, 11.218], [3.793, 6.082, 8.484], [10.198, 8.572, 11.679], [9.51, 3.573, 9.831], [7.363, 0.856, 11.824], [3.939, 5.173, 5.372], [8.042, 10.459, 7.862], [7.034, 8.044, 7.739], [0.086, 0.824, 7.799], [4.993, 6.322, 7.441], [9.786, 8.22, 6.234], [7.77, 4.099, 6.855], [8.161, 8.779, 10.004], [9.235, 4.966, 9.074], [5.112, 10.435, 9.789], [6.305, 4.276, 6.197], [5.329, 0.082, 6.478], [9.472, 3.209, 11.405], [7.97, 1.132, 6.75], [10.423, 5.112, 7.982], [2.314, 8.296, 11.323], [2.1, 2.794, 20.548], [10.104, 2.89, 20.67], [5.971, 6.279, 24.272], [4.66, 7.923, 18.538], [4.698, 2.786, 20.676], [8.295, 6.142, 16.962], [7.912, 3.091, 17.296], [4.823, -0.73, 20.743], [8.734, 1.028, 22.51], [2.014, 8.024, 23.898], [4.6, -0.724, 22.799], [9.629, 1.056, 18.822], [9.848, 2.778, 22.799], [6.02, 4.352, 20.232], [6.012, 4.522, 22.316], [2.486, 4.421, 18.495], [8.713, 9.566, 16.883], [10.144, 6.249, 20.661], [8.413, 6.274, 24.324], [3.162, -0.725, 24.323], [3.485, 4.526, 22.51], [1.833, 1.576, 18.369], [0.721, 6.277, 24.27], [6.597, 4.21, 15.066], [5.971, 2.775, 24.274], [0.764, 8.024, 22.313], [3.162, 2.775, 24.326], [2.013, 4.525, 23.898], [8.413, -0.725, 24.322], [7.266, 8.024, 23.899], [2.18, 6.473, 19.93], [2.014, 1.023, 23.898], [10.254, 4.551, 18.627], [0.762, 4.526, 22.312], [10.303, 7.989, 18.556], [1.02, 8.108, 20.244], [5.159, 6.214, 20.569], [3.485, 1.027, 22.51], [8.736, 8.025, 22.509], [8.733, 4.526, 22.508], [9.045, 6.327, 18.856], [9.973, 9.705, 20.648], [5.15, 6.005, 16.605], [6.611, 1.563, 12.994], [8.412, 2.777, 24.326], [6.012, 1.017, 22.316], [3.732, 6.157, 18.122], [0.761, 1.016, 22.314], [3.38, 2.677, 18.977], [7.748, 7.734, 19.451], [7.264, 1.024, 23.9], [5.842, 8.153, 20.075], [6.807, 4.741, 16.888], [1.113, 4.622, 20.188], [0.862, 1.058, 20.079], [8.806, 2.934, 19.044], [4.599, 2.776, 22.802], [5.794, 0.96, 20.103], [3.162, 6.275, 24.324], [6.013, 8.023, 22.316], [2.397, 6.628, 16.842], [9.85, -0.724, 22.797], [7.265, 4.525, 23.9], [3.485, 8.025, 22.509], [0.722, 2.777, 24.268], [4.6, 6.277, 22.799], [5.972, -0.724, 24.272], [0.721, -0.724, 24.27], [1.928, -0.695, 19.939], [8.834, 9.615, 18.83], [4.708, 1.246, 18.503], [9.85, 6.276, 22.797], [5.109, 4.242, 18.433], [7.715, 4.89, 19.368], [6.96, -0.437, 19.322], [7.186, 2.504, 20.115], [4.983, 1.714, 14.602], [1.1, 4.632, 16.507], [4.63, 5.196, 14.496], [9.878, 7.898, 15.886], [2.723, -0.743, 17.052], [1.184, 6.127, 13.16], [6.133, 8.679, 15.942], [8.904, 1.666, 15.122]]}, "run_times": ["melt and quench of 2 cells with the learned potential PET-MAD, 64 runs (156 atoms): 1,880 to 4,487 s each on 4 vCPUs (AMD EPYC, Intel Xeon).", "r²SCAN relaxation, 124 runs (156 atoms): 123 to 1,184 s each on 16 vCPUs (AMD EPYC, Intel Xeon).", "HSE06 single point, 4 runs (156 atoms): 455 to 1,571 s each on 16 vCPUs (AMD EPYC, Intel Xeon)."]}